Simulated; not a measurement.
{"formula": "CoIr2", "space_group": "I4/mmm", "property": "magnetic ground state among collinear orders", "method": {"name": "r²SCAN", "program": "dft", "known_error": "On metals of V to Ni other than oxides and halides in our tests, it told rightly whether a magnet has a net moment or is an antiferromagnet in 82 of 96, made strong magnets' net moments 14% too large on average, and gave moments to 13 of 22 that have no magnetic order. Its competing phases and elements may have used any of our builds. Put on one zero, their energies agreed within 0.13 meV per atom in nine of ten, but about one magnetic run in fifty ended in another state."}, "notes": ["The moments are spins alone, and a site's is that within a sphere whose radius is about 0.4 of its atom's shortest bond.", "The values with spin–orbit coupling rest on a further run, with no atom moved and the spins started along c. All the others leave it out.", "r²SCAN puts the magnetic metals Cr, Fe and Co too low in energy beside many of their compounds, so one that has been made can seem unstable, most of all where that element is among its competing phases.", "Plain r²SCAN's moments in the antiferromagnetic metals that we tested were about right where the measured ones are large, but 1 to 2 μB too high where those are about 2 μB or less. Plain r²SCAN also gives moments, small or large, to many metals that have no magnetic order."], "caution": "Some of these results are doubtful; see the notes after them.", "values": {"magnetic_order": "antiferromagnetic", "kind_of_order_is_decided_in_this_method": true, "net_moment_μB_per_formula_unit": 0.0, "site_moments_μB": {"Co": [1.97, -1.97], "Ir": [0.34, -0.34]}, "with_spin_orbit": {"sizes_of_spin_moments_μB": {"Co": 1.95, "Ir": 0.34}}, "without_it_on_the_same_k_points": {"sizes_of_spin_moments_μB": {"Co": 1.98, "Ir": 0.36}}, "list_of_orders": [{"order": "the ground state's order (spins opposed in none of the Co–Co pairs at 2.68 Å and all at 5.82 Å)", "energy_meV_per_magnetic_atom": -48}, {"order": "parallel spins", "energy_meV_per_magnetic_atom": 0}, {"order": "spins opposed in half of the Co–Co pairs at 2.68 Å and 1/4 at 5.82 Å", "energy_meV_per_magnetic_atom": 44}, {"order": "spins opposed in half of the Co–Co pairs at 2.68 Å and half at 5.82 Å", "energy_meV_per_magnetic_atom": 56}, {"order": "spins opposed in all of the Co–Co pairs at 2.68 Å and half at 5.82 Å", "energy_meV_per_magnetic_atom": 142}]}, "structure": {"cell": {"a": 2.692, "c": 10.93}, "sites": [["Co", "2a", 0, 0, 0], ["Ir", "4e", 0, 0, 0.3377]], "relaxed_in": "r²SCAN", "starting_structure": "a calculated one from the Alexandria database"}, "ground_state": {"method": "r²SCAN", "program": "dft", "energy_above_hull_meV_per_atom": 49}, "notes_on_the_results": {"notes": ["By their coarse meshes of k-points, the list's energies can be several meV off.", "Spins are parallel out to 5.38 Å, and opposed in all of the Co–Co pairs at 5.79 Å and in none at 6.02 Å. The spins form alternating (001) layers, 5.5 Å apart.", "This is the lowest state found from seven collinear starts. The list's distances and energies, per Co, are from rougher runs with fewer k-points, on the structure relaxed from parallel spins. With the two compared states relaxed and with the full k-points, this state lies 49 meV per Co below parallel spins. The list leaves out further states, from +68 up."]}}